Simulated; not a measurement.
{"formula": "La3Au4Al7", "space_group": "C2/m", "property": "optical response and colour of a metal", "method": {"name": "r²SCAN", "program": "dft", "known_error": "In our tests on 21 metals, its reflectance near 633 nm missed the measured one by 4 percentage points in the median, but by 19 to 28 in copper, TiN and AuAl₂, and in an earlier test by 38 in VN."}, "notes": ["The spectrum is that of independent particles, without local fields or spin–orbit coupling. The free electrons' damping isn't calculated, but taken as 0.1 eV. The transitions between bands are smeared by 0.1 eV, and their lifetimes, which would smooth peaks and dips, are left out.", "A reflectance is a flat surface's at normal incidence, and the colour is that of its mirror reflection in daylight. They and ε are means over polarisations. The film is free-standing and has that mean ε, and the sunlight is AM1.5G. The sphere is far smaller than the wavelength, and a value for a range is a mean over photon energy.", "r²SCAN puts the filled d bands of Au too high, so any transitions from them begin too low, in a true metal by some tenths of an eV. r²SCAN misplaces the f levels of La, so the transitions from or to them are unreliable.", "The lowest plasmon is taken as the first energy at which ε₁ rises through zero with an ε₂ under 2, or under 5 if that zero is sharp. The strongest peak of energy loss can lie far higher. Over 8 eV ε₁ often grazes zero, so the plasmon can be many eV wide, and another zero could have counted. Its energy hasn't been tested against measurement."], "structure": {"cell": {"a": 16.419, "b": 4.428, "c": 9.867, "beta": 126.01}, "sites": [["La", "2a", 0, 0, 0], ["La", "4i", 0.3119, 0, 0.315], ["Au", "4i", 0.1287, 0, 0.8534], ["Au", "4i", 0.3451, 0, 0.7175], ["Al", "2c", 0, 0, 0.5], ["Al", "4i", 0.152, 0, 0.4229], ["Al", "4i", 0.3258, 0, 0.9702], ["Al", "4i", 0.4999, 0, 0.2878]], "relaxed_in": "r²SCAN", "starting_structure": "a calculated one from the Alexandria database"}, "values": {"unscreened_plasma_energy_of_free_electrons_eV": 3.24, "least_unscreened_plasma_energy_over_polarisations_eV": 2.52, "polarisation_of_plasmon_and_onset": "in the direction in which the crystal conducts best", "lowest_plasmon_eV": 13.62, "interband_onset_eV": null, "reflectance_percent": {"450 nm": 55, "550 nm": 58, "633 nm": 59, "650 nm": 60}, "permittivity_at_633_nm": {"ε1": -4.3, "ε2": 21}, "interband_ε2": {"0.5 eV": 77, "0.75 eV": 56, "1 eV": 43, "1.25 eV": 35, "1.5 eV": 27, "2 eV": 21, "3 eV": 11, "5 eV": 8.7}, "plasmonic_quality_−ε1/ε2_at_633_nm": 0.2, "colour_CIELAB": {"L*": 81, "a*": -1, "b*": 3, "C*": 3}, "sunlight_absorbed_by_an_opaque_piece_percent": 39, "daylight_through_a_10_nm_film_percent": 23, "width_of_hyperbolic_range_eV": 0.0, "absorption_of_a_small_sphere_in_water_um2_per_um3": {"400 to 700 nm": 17, "700 to 1350 nm": 4.6}, "mean_interband_ε2_from_800_to_2500_nm": 46}, "ground_state": {"method": "r²SCAN", "program": "dft", "energy_above_hull_meV_per_atom": 62, "magnetic_order": "none"}, "notes_on_the_results": {"notes": ["The free electrons' plasma energy is 3.24 eV (4.0 along b, 3.1 along c and 2.5 perpendicular to the bc plane). The plasmon is given for light polarised in the direction in which the crystal conducts best. With the transitions between bands, the lowest plasmon lies at 13.62 eV, where that polarisation's ε₁ rises through zero and ε₂, with the free electrons' part, is 0.74.", "For light polarised in the direction in which the crystal conducts best, the ε₂ of the transitions between bands is already over 1 at 0.3 eV, the lowest energy that is looked at, so no onset is given. A clear window, in which it stays under 1 just above the plasmon, is looked for only where the plasmon lies under 5 eV.", "The absorption of a small sphere of it in water has no strong, clear peak between 0.5 and 5 eV, but rises to 60 μm² per μm³ by 5 eV. The sphere's plasmon needs ε₁ near −3.5 and a small ε₂.", "From 0.3 eV, the lowest energy that is looked at, to 0.82 eV, ε₁ is negative for one polarisation and positive for another, and that is the widest of several such stretches. But to count as hyperbolic it has to be larger in size than ε₂ in both, and no such range is 0.05 eV wide. Within that stretch it comes nearest at 0.48 eV, where ε is −36 + 84i along b and 28 + 81i at 26° from a."]}, "run_times": {"this_property": ["r²SCAN single point with independent-particle optics (14 atoms, 240 k-points, 186 bands, k·p interpolation between the k-points): 85 s on 16 vCPUs (AMD EPYC)."]}}